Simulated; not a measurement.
{"formula": "MgW4O12", "space_group": "P-42m", "property": "altermagnetism and spin splitting", "method": {"name": "r²SCAN+U (U = 3 eV on W)", "program": "dft", "known_error": "Its classing of a given order agreed with a second analysis for all 137 antiferromagnets in our tests, so it is as sure as the calculated order and structure."}, "notes": ["These values belong to the calculated collinear order, which may well not be the real one, and another order would have others.", "The values leave out spin–orbit coupling.", "The remaining notes are on the crystal's structure and ground state.", "r²SCAN+U can choose the wrong magnetic order, or give one to a crystal that really has none."], "caution": "The crystal's structure or ground state is in some doubt; see the notes after the results.", "values": {"is_altermagnet": false, "largest_spin_moment_within_a_sphere_μB": 0.23}, "structure": {"cell": {"a": 5.284, "c": 7.645}, "sites": [["Mg", "1a", 0, 0, 0], ["W", "4m", 0, 0.5, 0.2533], ["O", "2e", 0.5, 0, 0], ["O", "2f", 0.5, 0, 0.5], ["O", "4n", 0.1837, 0.1837, 0.2289], ["O", "4n", 0.3026, 0.3026, 0.7479]], "relaxed_in": "r²SCAN+U (U = 3 eV on W)", "starting_structure": "a calculated one from the Materials Project"}, "ground_state": {"method": "r²SCAN+U", "program": "dft", "energy_above_hull_meV_per_atom": 113, "magnetic_order": "antiferromagnetic"}, "notes_on_the_results": {"notes": ["In the calculated order, spins are parallel out to 3.77 Å, and opposed in all of the W–W pairs at 3.87 Å and in none at 5.28 Å. The real crystal's pattern can be another.", "It isn't an altermagnet, since a translation takes one spin's atoms to the other's, which makes the two spins' bands the same at every k-point. None of the orders that were searched is one.", "The remaining notes are on the crystal's structure and ground state.", "The crystal's relaxation began in space group P-4 with 17 atoms in the primitive cell, and ended within 0.03 Å of the higher symmetry of space group P-42m.", "Another structure of this formula, one from the Materials Project in space group Pm, lies 34 meV per atom below the crystal.", "The ground state's Fermi level lies about 1.2 eV above a gap of about 1.3 eV, with 4 electrons between them for every 34 atoms.", "The crystal comes out as a metal with its U, which suits insulators: a U favours moments, and an order of charges or orbitals that would open a gap can be missed."]}}